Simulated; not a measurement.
{"formula": "Ga2SbAs", "space_group": "I-42d", "property": "self-trapping of a carrier as a small polaron", "of": {"carrier": "electron"}, "method": {"name": "r²SCAN+rVV10 supercell at one k-point, searched from several distortions in PBEsol, with the carrier's self-interaction avoided by taking its energy from an orbital of the distorted, neutral cell and its forces from a run with a twentieth of it", "program": "VASP 6.6.1, with our DFT code for the permittivities", "known_error": "In 34 cases in oxides and halides, of which only three were free holes, it agreed with measurement on whether a carrier traps itself."}, "notes": ["A starting distortion around a single atom was calculated for Ga, and for no other element.", "The values leave out spin–orbit coupling.", "The remaining notes are on the crystal's structure and ground state.", "Without spin–orbit coupling, a narrow gap in r²SCAN+rVV10 of a compound of Sb, Te, Hg or Tl can be too wide as well as too narrow.", "With spin–orbit coupling a gap in r²SCAN+rVV10 is usually too narrow, so it needn't be nearer the real one than the gap without."], "values": {"trapping_energy_eV": 0.0}, "structure": {"cell": {"a": 5.88, "c": 11.717}, "sites": [["Ga", "8d", 0.2749, 0.25, 0.125], ["Sb", "4a", 0, 0, 0], ["As", "4b", 0, 0, 0.5]], "relaxed_in": "r²SCAN+rVV10", "starting_structure": "a calculated one from the Alexandria database"}, "ground_state": {"method": "r²SCAN+rVV10", "program": "our DFT code", "energy_above_hull_meV_per_atom": 17, "magnetic_order": "none"}, "notes_on_the_results": {"notes": ["The supercell has 48 atoms, and its images lie 11.0 Å apart. In that cell, at one mean-value k-point, away from Γ, VASP relaxed two starting distortions with PBEsol, in which none bound the electron, and then the likeliest of them with r²SCAN+rVV10. In r²SCAN+rVV10, at that k-point, the undistorted cell's lowest empty orbital is 60% on Ga, 20% on Sb and 20% on As, counting only what lies within spheres about the atoms, which would miss much of it if it is s-like.", "No self-trapped electron was found. From the likeliest starting structure it spread too far to count as localised in both functionals, even when the forces that it exerts on the atoms were artificially increased. So the trapping energy is given as 0. A large polaron, wider than the cell, isn't ruled out."]}, "run_times": {"this_property": ["Our DFT code, r²SCAN single point, 2 runs (8 atoms): 12 s (200 k-points) and 13 s (75 k-points) on 4 vCPUs.", "Our DFT code, r²SCAN single point with band energies, 2 runs (8 atoms, 147 k-points): 14 s (bands at 70 k-points) and 15 s (bands at 3 k-points) on 4 vCPUs (Intel Xeon).", "Our DFT code, r²SCAN DFPT Γ-point phonons, permittivity and Born charges with their ground state (8 atoms, 200 k-points, further k-points of its own for the field's response): 78 s on 16 vCPUs (AMD EPYC)."]}}